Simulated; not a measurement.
{"formula": "Ba4CaAg", "space_group": "P4/mmm", "property": "magnetic ground state among collinear orders", "method": {"name": "r²SCAN", "program": "dft", "known_error": "On metals with no moment on V to Ni or in an f shell in our tests, it told rightly whether a magnet has a net moment or is an antiferromagnet in 4 of 7, gave moments to 7 of 18 that have no magnetic order, and made weak magnets' moments several times too large. Its competing phases and elements may have used any of our builds. Put on one zero, their energies agreed within 0.13 meV per atom in nine of ten, but about one magnetic run in fifty ended in another state."}, "notes": ["The moments are spins alone, and a site's is that within a sphere whose radius is about 0.4 of its atom's shortest bond.", "A label such as Ba1 counts that element's sites, in the structure's order."], "caution": "Some of these results are doubtful; see the notes after them.", "values": {"magnetic_order": "antiferromagnetic", "kind_of_order_is_decided_in_this_method": true, "net_moment_μB_per_formula_unit": 0.0, "site_moments_μB": {"Ba1": [0.03, -0.03], "Ba2": [0.03, -0.03]}, "list_of_orders": [{"order": "the ground state's order (spins opposed in all of the Ba1–Ba1 pairs at 3.90 Å)", "energy_meV_per_magnetic_atom": -26}, {"order": "parallel spins", "energy_meV_per_magnetic_atom": 0}]}, "structure": {"cell": {"a": 4.141, "c": 17.815}, "sites": [["Ba", "2g", 0, 0, 0.3904], ["Ba", "2h", 0.5, 0.5, 0.1806], ["Ca", "1a", 0, 0, 0], ["Ag", "1d", 0.5, 0.5, 0.5]], "relaxed_in": "r²SCAN", "starting_structure": "a calculated one from the Alexandria database"}, "ground_state": {"method": "r²SCAN", "program": "dft", "energy_above_hull_meV_per_atom": null}, "notes_on_the_results": {"notes": ["By their coarse meshes of k-points, the list's energies can be several meV off.", "Spins are opposed in all of the Ba1–Ba1 pairs at 3.91 Å and in none at 4.14 Å. Each spin is spread over several atoms or lies between them. The spin density's absolute value adds up to 2.51 μB per formula unit, and the moments within atomic spheres, without their signs, to 0.11. The state that counts as parallel spins has a net moment of 0.35 μB per formula unit, though part of that state's own spin density is opposed, so that its absolute value adds up to 2.18. DFT often gives a metal weak moments that the real one lacks, so this one's may not be real.", "This is the lowest state found from 14 collinear starts. The list's distances and energies, per Ba, are from rougher runs with fewer k-points, on the structure relaxed from parallel spins. With the two compared states relaxed and with the full k-points, this state lies 28 meV per Ba below parallel spins. Most of the moment lies outside the spheres of the atoms that count as magnetic, so these energies aren't couplings between those atoms' spins. The list leaves out the starts that lost their opposed spins, or that were compared only on other k-points."]}}